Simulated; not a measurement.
{"material": "amorphous SiO₂/largely crystalline HfO₂ with an oxide layer of 75% Y and 25% Eu", "family": "dipole layers between amorphous silica and largely crystalline hafnia", "design": {"dopant": "Y", "codopant": "Eu", "share": 25}, "added_cations_1e14_per_cm2": {"Eu": 1.81, "Y": 5.44}, "method": "Learned potentials made this structure. NEP89 quenched the two films, and PET-MAD relaxed them, and then, with every mass set to 25 u, melted the middle of the stack at 5000 K, held it at 3200 K for 4.5 ps, cooled it to 1400 K in 9 ps and then to 100 K, and relaxed it. r²SCAN in VASP at 420 eV (PAW, Γ point, dipole correction) then relaxed it for up to 12 steps, towards 0.12 eV/Å. Atoms tagged 0 stayed where the potentials put them, and those tagged 2 moved as one body. A threshold shift is the vacuum step of a blank, which is the same stack with a layer of HfO₂, less this stack's. The learned potential is poor for open 4f shells, so it melted Y in place of Eu, and only the DFT relaxation tells the two apart. There Eu is trivalent, with its 4f electrons held in the core, so their levels are left out of the gap. Our DFT code has no PAW file of Eu, Gd or Yb with 4f in the core, so VASP calculated these cells. The undoped ones are our DFT code's.", "check_against_measurements": "This method missed its check: for six elements, differences between mean shifts were 0.32 V off, where 0.25 was allowed and predicting no change gives 0.44. That supports a large change's direction, and not its size. The other quantities are unchecked. No measured shift was compared for Eu. Measured with Y alone, in other stacks: −0.14 V for 0.1 nm of its oxide, and −0.22 V for 0.7 nm (Zheng et al., IEEE Transactions on Electron Devices, 2022).", "limits": "There is no silicon channel, gate metal or fixed charge, and the layer was put at the interface by hand. The potentials have no explicit long-range electrostatics. PET-MAD's energies favour large dipoles more than r²SCAN's do, so it probably exaggerates differences between layers. The slab's free faces can set its gap. The melt's height is fixed by an assumed volume for each oxide, which the added thickness mostly repeats.", "note": "This is one small glass. Its step scatters from glass to glass by 0.6 to 1.2 V, depending on the layer, so only the mean of many is a prediction. A state's shares are of its weight inside VASP's PAW spheres, and another division would give other shares.", "zero_of_the_shifts": "The blank only adds HfO₂ to HfO₂, which should shift nothing, yet its vacuum step lies 0.26 ± 0.05 V from that of the stack with no layer, for an unknown cause. So the zero of these shifts is unsure by about that much, and those from the blank were mostly more negative than the measured ones.", "threshold_shift_of_all_cells_V": {"mean": -0.601, "standard_error": 0.073, "cells": 128, "mean_from_the_stack_with_no_layer": -0.336}, "r2SCAN": {"vacuum_step_hafnia_less_silica_eV": -0.684, "slab_gap_eV": 3.877, "highest_filled_state_shares": {"Si": 0.0, "O": 0.92, "Hf": 0.02, "Y": 0.04, "Eu": 0.03}, "lowest_empty_state_shares": {"Si": 0.0, "O": 0.14, "Hf": 0.86, "Y": 0.0, "Eu": 0.0}, "threshold_shift_V": -0.917, "largest_force_left_eV_per_angstrom": 0.093, "dopants": {"Eu": {"effective_coordination_number": 5.74, "oxygen_bond_angstrom": 2.352, "share_of_its_oxygens_on_Si": 0.36, "share_of_its_oxygens_on_Hf": 0.64}, "Y": {"effective_coordination_number": 4.94, "oxygen_bond_angstrom": 2.248, "share_of_its_oxygens_on_Si": 0.44, "share_of_its_oxygens_on_Hf": 0.52}}, "Si_O_Si_bridges": 41, "oxygens_on_one_Si": 14, "O_O_bonds": 0}, "structure_from_the_learned_potentials": {"cell_angstrom": [10.5, 10.5, 29.0], "elements": "Si Si Si Si O Si O O O O O O O O Si O Si O O O O Si Si O Si O Si Si O Si O Si O O Si O O Si Si O Si O O O Si O Si O O O O O O O O Si O O O Si O O O O O O Si O O O Si O O O O Hf Hf Hf O O Hf O Hf O Hf O O Hf O O Hf Hf O O Hf Hf O O Hf Hf O O O O Hf O O Hf O Hf O O Hf O O O O O O O Hf O O O O Hf Hf O O O O O Hf Hf O O O O O O O O Hf Hf Y O Y Y O Y Eu Y O Y O O O O O Eu O O O O", "tags": "10110101010010101001100110010000001010010001110011011111001011010101111012222222211112211112212111111122111221212121221211121121221112221212222211111111111111111111", "positions_angstrom": [[0.92, 8.595, 13.034], [0.029, 0.477, 6.18], [4.608, 1.175, 11.007], [2.132, 2.203, 9.924], [0.359, 4.674, 5.54], [10.045, 3.463, 10.743], [9.82, 3.483, 7.563], [10.041, 8.982, 12.217], [0.684, 6.24, 7.75], [8.802, 0.831, 12.429], [0.181, 1.954, 5.528], [3.672, 9.9, 7.832], [0.279, 7.281, 10.028], [10.15, 7.222, 5.552], [4.493, 3.792, 9.48], [7.643, 7.976, 5.629], [10.381, 6.005, 9.137], [6.54, 6.491, 7.428], [8.519, 3.264, 5.26], [4.776, 10.26, 10.183], [1.914, 8.515, 11.717], [5.299, 6.483, 8.439], [2.772, 0.63, 7.23], [0.99, 7.158, 13.844], [8.78, 9.882, 11.705], [7.267, 3.893, 7.482], [9.726, 9.904, 8.701], [2.416, 1.371, 16.599], [4.418, 3.445, 7.931], [9.18, 8.419, 6.056], [9.658, 9.838, 5.38], [4.358, 3.107, 6.361], [4.987, 6.878, 5.349], [2.139, 1.494, 8.458], [7.346, 5.639, 14.214], [1.559, 10.446, 6.388], [5.26, 1.144, 12.462], [0.732, 6.16, 6.12], [6.57, 6.749, 5.839], [5.304, 7.986, 9.052], [3.713, 6.039, 6.012], [9.44, 8.628, 7.675], [3.912, 6.239, 7.616], [5.265, 2.559, 10.285], [4.157, 9.129, 9.173], [6.79, 4.565, 13.197], [8.556, 4.02, 8.437], [9.779, 0.637, 7.624], [9.659, 3.622, 12.283], [7.43, 9.094, 12.241], [2.232, 6.563, 5.619], [0.615, 2.282, 10.447], [5.251, 5.251, 9.567], [6.697, 7.236, 14.084], [8.627, 3.232, 9.877], [7.222, 8.848, 13.857], [7.074, 5.351, 5.189], [8.817, 5.601, 8.76], [3.922, 5.573, 16.267], [9.993, 3.36, 5.951], [7.141, 5.39, 15.827], [2.978, 1.337, 11.015], [3.708, 4.437, 5.664], [0.704, 9.714, 9.401], [3.584, 1.677, 6.272], [2.647, 0.523, 18.067], [7.146, 3.866, 5.857], [2.925, 3.656, 9.936], [2.846, 8.244, 9.507], [8.75, 10.001, 10.022], [1.397, 8.455, 10.179], [5.812, 2.971, 5.627], [5.138, 8.053, 18.048], [0.607, 6.762, 23.758], [7.61, 6.761, 23.751], [4.11, 0.142, 22.281], [5.859, 2.807, 23.381], [7.61, 0.144, 22.282], [5.86, 4.278, 21.988], [9.362, 6.806, 21.796], [9.359, 2.807, 23.388], [5.739, 0.181, 18.179], [4.034, 9.484, 18.787], [5.946, 2.938, 17.651], [0.679, 9.788, 17.985], [5.861, 6.805, 21.795], [9.36, 4.278, 21.997], [4.013, 4.48, 17.951], [7.412, 8.143, 19.759], [4.054, 5.566, 20.031], [7.839, 9.652, 18.279], [7.61, 5.392, 22.278], [7.606, 3.955, 23.808], [0.545, 6.099, 20.184], [0.61, 5.394, 22.284], [7.521, 4.376, 18.186], [0.683, 2.901, 19.334], [4.077, 8.148, 20.261], [0.415, 3.963, 17.17], [2.292, 1.803, 19.768], [7.514, 2.986, 19.725], [8.927, 5.984, 14.084], [2.356, 1.558, 21.798], [2.358, 9.53, 21.997], [9.313, 1.92, 19.588], [0.877, 0.296, 20.109], [7.543, 8.105, 17.015], [0.608, 0.145, 22.284], [5.861, 1.555, 21.798], [5.782, 6.969, 19.7], [2.356, 6.809, 21.8], [0.936, 0.751, 16.364], [4.11, 5.393, 22.28], [3.807, 8.292, 15.357], [4.111, 6.759, 23.754], [7.57, 2.046, 14.596], [9.359, 9.529, 21.992], [4.11, 3.952, 23.806], [4.012, 2.873, 19.418], [5.86, 9.527, 21.991], [5.837, 1.75, 19.54], [7.598, 0.474, 20.057], [7.543, 5.575, 20.078], [0.609, 1.512, 23.759], [0.04, 3.16, 15.376], [9.169, 6.869, 19.666], [2.359, 2.806, 23.384], [0.479, 8.544, 16.456], [7.608, 9.203, 23.809], [0.606, 9.204, 23.809], [9.145, 5.725, 17.982], [3.672, 1.004, 15.642], [2.402, 6.763, 19.714], [2.358, 8.057, 23.385], [4.11, 9.202, 23.808], [0.61, 3.955, 23.811], [9.143, 3.13, 17.807], [7.61, 1.512, 23.758], [2.251, 8.374, 18.415], [4.109, 1.51, 23.753], [2.36, 4.279, 21.995], [9.359, 1.558, 21.802], [5.86, 8.055, 23.381], [9.358, 8.056, 23.382], [3.761, 9.943, 14.04], [0.296, 4.775, 10.123], [7.29, 2.526, 12.576], [2.161, 7.115, 16.05], [0.506, 5.612, 16.012], [0.149, 4.851, 13.921], [9.247, 7.285, 15.992], [5.606, 7.09, 16.174], [4.126, 0.444, 20.214], [6.144, 1.243, 15.999], [2.396, 2.944, 17.081], [8.653, 9.081, 14.592], [7.912, 0.314, 16.57], [5.799, 5.553, 18.166], [1.552, 9.795, 13.903], [9.375, 0.847, 15.004], [6.023, 9.748, 14.51], [9.538, 0.454, 18.319], [2.19, 5.396, 18.2], [9.731, 8.541, 18.761]]}, "structure_after_r2SCAN": {"cell_angstrom": [10.5, 10.5, 29.0], "elements": "Si Si Si Si O Si O O O O O O O O Si O Si O O O O Si Si O Si O Si Si O Si O Si O O Si O O Si Si O Si O O O Si O Si O O O O O O O O Si O O O Si O O O O O O Si O O O Si O O O O Hf Hf Hf O O Hf O Hf O Hf O O Hf O O Hf Hf O O Hf Hf O O Hf Hf O O O O Hf O O Hf O Hf O O Hf O O O O O O O Hf O O O O Hf Hf O O O O O Hf Hf O O O O O O O O Hf Hf Y O Y Y O Y Eu Y O Y O O O O O Eu O O O O", "tags": "10110101010010101001100110010000001010010001110011011111001011010101111012222222211112211112212111111122111221212121221211121121221112221212222211111111111111111111", "positions_angstrom": [[0.408, 8.755, 12.924], [0.029, 0.477, 6.18], [4.554, 1.228, 10.998], [2.082, 2.208, 9.915], [0.359, 4.674, 5.54], [9.972, 3.429, 10.717], [9.82, 3.483, 7.563], [9.632, 8.928, 11.936], [0.684, 6.24, 7.75], [8.459, 0.849, 12.206], [0.181, 1.954, 5.528], [3.672, 9.9, 7.832], [0.361, 7.252, 10.044], [10.15, 7.222, 5.552], [4.451, 3.822, 9.47], [7.643, 7.976, 5.629], [10.388, 6.002, 9.143], [6.54, 6.491, 7.428], [8.519, 3.264, 5.26], [4.78, 10.331, 10.174], [1.683, 8.735, 11.816], [5.299, 6.483, 8.439], [2.772, 0.63, 7.23], [0.5, 7.328, 13.697], [8.409, 9.906, 11.482], [7.267, 3.893, 7.482], [9.726, 9.904, 8.701], [1.818, 1.578, 16.227], [4.418, 3.445, 7.931], [9.18, 8.419, 6.056], [9.658, 9.838, 5.38], [4.358, 3.107, 6.361], [4.987, 6.878, 5.349], [2.139, 1.494, 8.458], [6.852, 5.721, 13.859], [1.559, 10.446, 6.388], [5.124, 1.341, 12.467], [0.732, 6.16, 6.12], [6.57, 6.749, 5.839], [5.278, 7.996, 9.038], [3.713, 6.039, 6.012], [9.44, 8.628, 7.675], [3.912, 6.239, 7.616], [5.229, 2.59, 10.258], [4.171, 9.169, 9.198], [6.346, 4.679, 12.78], [8.556, 4.02, 8.437], [9.779, 0.637, 7.624], [9.464, 3.612, 12.206], [6.987, 9.169, 11.86], [2.232, 6.563, 5.619], [0.562, 2.266, 10.434], [5.227, 5.264, 9.569], [6.183, 7.291, 13.681], [8.568, 3.193, 9.836], [6.641, 8.912, 13.458], [7.074, 5.351, 5.189], [8.817, 5.601, 8.76], [3.29, 5.714, 15.853], [9.993, 3.36, 5.951], [6.543, 5.47, 15.458], [2.913, 1.326, 11.01], [3.708, 4.437, 5.664], [0.666, 9.728, 9.429], [3.584, 1.677, 6.272], [2.051, 0.697, 17.661], [7.146, 3.866, 5.857], [2.881, 3.66, 9.924], [2.871, 8.34, 9.688], [8.58, 10.05, 9.834], [1.372, 8.508, 10.24], [5.812, 2.971, 5.627], [4.344, 8.158, 17.592], [-0.076, 7.034, 23.294], [6.928, 7.034, 23.287], [3.427, 0.415, 21.816], [5.176, 3.08, 22.917], [6.927, 0.417, 21.818], [5.177, 4.55, 21.524], [8.679, 7.079, 21.331], [8.676, 3.08, 22.923], [5.081, 0.336, 17.767], [3.388, 9.68, 18.375], [5.233, 3.113, 17.174], [0.01, 10.026, 17.623], [5.178, 7.078, 21.331], [8.677, 4.551, 21.532], [3.412, 4.654, 17.544], [6.715, 8.375, 19.322], [3.414, 5.808, 19.617], [7.136, 9.86, 17.848], [6.927, 5.665, 21.814], [6.923, 4.228, 23.344], [-0.126, 6.348, 19.725], [-0.073, 5.667, 21.819], [6.871, 4.581, 17.686], [0.025, 3.118, 18.911], [3.434, 8.384, 19.852], [-0.175, 4.177, 16.902], [1.665, 2.036, 19.308], [6.821, 3.203, 19.23], [8.434, 6.058, 13.781], [1.673, 1.831, 21.334], [1.676, 9.803, 21.533], [8.619, 2.138, 19.122], [0.209, 0.542, 19.647], [6.805, 8.254, 16.64], [-0.075, 0.418, 21.819], [5.178, 1.828, 21.334], [5.116, 7.17, 19.247], [1.673, 7.082, 21.336], [0.312, 1.009, 16.072], [3.427, 5.666, 21.815], [3.137, 8.452, 14.97], [3.428, 7.032, 23.289], [7.186, 2.266, 14.29], [8.676, 9.802, 21.528], [3.428, 4.225, 23.342], [3.384, 3.109, 19.054], [5.178, 9.8, 21.527], [5.164, 1.961, 19.074], [6.933, 0.718, 19.606], [6.866, 5.821, 19.648], [-0.074, 1.785, 23.294], [-0.362, 3.4, 15.12], [8.475, 7.099, 19.24], [1.676, 3.079, 22.919], [-0.144, 8.839, 16.06], [6.925, 9.476, 23.344], [-0.076, 9.477, 23.345], [8.468, 5.914, 17.602], [3.021, 1.208, 15.207], [1.754, 6.983, 19.295], [1.675, 8.33, 22.921], [3.427, 9.474, 23.343], [-0.073, 4.228, 23.347], [8.506, 3.339, 17.384], [6.927, 1.785, 23.293], [1.566, 8.59, 18.035], [3.426, 1.783, 23.288], [1.677, 4.552, 21.53], [8.676, 1.831, 21.337], [5.177, 8.328, 22.917], [8.676, 8.329, 22.917], [3.079, 10.055, 13.679], [0.245, 4.745, 10.121], [7.071, 2.708, 12.272], [1.566, 7.307, 15.872], [-0.09, 5.848, 15.796], [-0.232, 5.061, 13.731], [8.641, 7.469, 15.696], [4.973, 7.248, 15.731], [3.452, 0.679, 19.77], [5.562, 1.443, 15.436], [1.844, 3.124, 16.798], [8.054, 9.184, 14.207], [7.198, 0.396, 16.112], [5.16, 5.73, 17.737], [0.793, 10.09, 13.724], [8.919, 0.868, 14.662], [5.371, 9.724, 14.063], [8.837, 0.66, 17.863], [1.588, 5.606, 17.81], [9.032, 8.73, 18.27]]}, "run_times": ["melt and quench of 2 cells with the learned potential PET-MAD, 64 runs (164 atoms): 2,312 to 5,777 s each on 4 vCPUs (AMD EPYC, Intel Xeon).", "r²SCAN relaxation in VASP, 128 runs (164 atoms): 1,114 to 4,416 s each on 16 vCPUs (AMD EPYC, Intel Xeon).", "HSE06 single point in VASP, 4 runs (164 atoms): 1,417 to 2,151 s each on 16 vCPUs (AMD EPYC)."]}